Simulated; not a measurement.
{"formula": "LaTaO4", "space_group": "P2/c", "property": "relaxed structure and formation energy", "method": {"name": "r²SCAN", "program": "dft", "known_error": "On oxides and halides in our tests, it missed measured formation enthalpies by 0.07 eV per atom and volumes by 1% on average. Its competing phases and elements may have used any of our builds. Put on one zero, their energies agreed within 0.13 meV per atom in nine of ten, but about one magnetic run in fifty ended in another state."}, "notes": ["A learned potential took the relaxation's first steps, and DFT finished it. No distortion of lower symmetry was looked for, except any that an order of spins or orbitals brings, so the crystal may be unstable against one.", "The values with spin–orbit coupling rest on a further run, with no atom moved. All the others leave it out.", "The hull is built from a list of measured and predicted phases of these elements, in the same method. Most of those were relaxed by a learned potential and then loosely by DFT, which in a few left the potential's cell as it was.", "In our tests the cohesive energies of 22 transition metals missed by 0.4 eV per atom on average, and a compound carries its elements' errors in proportion.", "A label such as O1 counts that element's sites, in the structure's order.", "The formation energy is relative to double hcp La, bcc Ta and O₂ molecules.", "In a wide-gap oxide of Ti, V, Nb, Ta, Mo or W, the gap in r²SCAN is typically 0 to 15% below the measured edge of absorption, by our tests."], "caution": "Some of these results are doubtful; see the notes after them.", "structure": {"cell": {"a": 5.32, "b": 5.721, "c": 5.48, "beta": 96.62}, "sites": [["La", "2e", 0, 0.2339, 0.25], ["Ta", "2f", 0.5, 0.6817, 0.25], ["O", "4g", 0.2599, 0.102, 0.6156], ["O", "4g", 0.28, 0.4375, 0.9941]], "relaxed_in": "r²SCAN", "before_relaxation": {"source": "a calculated one from the Alexandria database", "space_group": "P2/c", "cell": {"a": 5.34, "b": 5.773, "c": 5.511, "beta": 96.7}, "sites": [["La", "2e", 0, 0.2333, 0.25], ["Ta", "2f", 0.5, 0.6811, 0.25], ["O", "4g", 0.2578, 0.1027, 0.6149], ["O", "4g", 0.2795, 0.4364, 0.9962]]}}, "values": {"formation_energy_eV_per_atom": -3.518, "energy_above_hull_meV_per_atom": 0, "cohesive_energy_eV_per_atom": 7.39, "band_gap_eV": 4.44, "gap_is_direct": false, "least_direct_gap_eV": 4.69, "density_g_per_cm3": 7.69, "volume_Å3_per_atom": 13.81, "magnetic_order": "none", "formation_energy_with_spin_orbit_eV_per_atom": -3.516, "band_gap_with_spin_orbit_eV": 4.42, "least_direct_gap_with_spin_orbit_eV": 4.66, "dimensions_of_bonding": 3, "is_polar": false, "nearest_neighbours_Å": {"Ta–O": 1.87, "La–O": 2.42}, "neighbours": {"La": "8 O at 2.42 to 2.66 Å", "Ta": "6 O (2 at 1.87, 2 at 2.00 and 2 at 2.22 Å)", "O1": "1 Ta at 1.87 Å and 2 La at 2.42 and 2.53 Å", "O2": "2 Ta at 2.00 and 2.22 Å (109° apart) and 2 La at 2.45 and 2.66 Å"}, "shortest_distances_of_other_pairs_Å": {"Ta–Ta": 3.44, "La–Ta": 3.62, "La–La": 3.83}, "lowest_mixture_of_other_formulas": [{"formula": "LaTa3O9", "space_group": "P2_1/m", "share_of_atoms": 0.542, "formation_energy_eV_per_atom": -3.315, "structure_is_by_analogy": true}, {"formula": "La3TaO7", "space_group": "Cmcm", "share_of_atoms": 0.458, "formation_energy_eV_per_atom": -3.646, "structure_is_from": "the Materials Project"}], "energy_above_that_mixture_meV_per_atom": -51}, "measured": ["Measured on LaTaO4 (Cmc21): volume 13.61 Å³/atom (diffraction).", "Measured on LaTaO4 (Cmc21): volume 13.70 Å³/atom (diffraction).", "Measured on LaTaO4 (Cmc21): volume 13.72 Å³/atom (diffraction)."], "notes_on_the_results": {"notes": ["Through its 8 O, La shares edges with 4 La and 4 Ta, and corners with 4 Ta. Through its 6 O, Ta shares edges with 4 La and 2 Ta, and corners with 4 La.", "Another structure of this formula, a measured one (COD 1528966) in space group P2_1/c, lies 3 meV per atom below the crystal, which counts as a tie, and has nearly the same volume.", "The relaxed crystal is itself among the listed phases, one built by analogy with a form of NdTaO₄.", "No moments survive from a start with parallel spins.", "The band gap is indirect, from Γ to a point near k = (0.37, 0.5, 0.38). The least direct gap lies at a point near k = (0.5, 0.5, −0.38). Here k is in the reciprocal axes of the conventional cell."]}, "run_times": {"relaxation_and_ground_state": ["The learned potential PET-MAD, first guess at the structure, which DFT may not use (12 atoms): 12 s on 4 vCPUs (Intel Xeon).", "r²SCAN single point, 3 runs (12 atoms): from 6 s (36 k-points) to 13 s (224 k-points) on 4 vCPUs (AMD EPYC), summing to 28 s.", "r²SCAN relaxation (12 atoms, 60 k-points, 9 steps): 18 s on 4 vCPUs (AMD EPYC).", "r²SCAN single point with band energies (12 atoms, 60 k-points, bands at 127 k-points): 6 s on 16 vCPUs (AMD EPYC).", "r²SCAN single point with band energies, 2 runs (12 atoms, 60 k-points): 9 s (bands at 15 k-points) and 11 s (bands at 39 k-points) on 4 vCPUs (AMD EPYC).", "r²SCAN+SOC single point with band energies (12 atoms, 36 k-points, bands at 15 k-points): 8 s on 16 vCPUs (AMD EPYC).", "Together these used 8.9 vCPU-minutes."]}}